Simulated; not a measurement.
{"defect": "a dangling bond on Si, backed by three Si", "passivant": "OH", "place": "0.6 Å into the Si from interface 2, the lower (001) face of Si under HfSiO₄", "stack": "HfSiO₄ on Si(001)", "series": ["one dangling bond's passivants (at H126, a dangling bond on Si, backed by three Si) in a stack of HfSiO₄ on Si(001), by the passivant", "OH on the dangling bonds in a stack of HfSiO₄ on Si(001)"], "model": "The clean cell has 234 atoms and is 10.9 × 10.9 Å in the plane. It repeats 17 Å of Si and 16 Å of amorphous HfSiO₄, with no vacuum. The cell is a periodic stack of 17 Å of Si(001), at its own r²SCAN lattice in the plane, and 16 Å of amorphous HfSiO₄, of about 5.5 g/cm³. The channel's two faces have 24 Si–O and 4 Si–H bonds, and 2 Si–Si between their own atoms. The film has just enough oxygen to close every shell. The learned potentials NEP89 and PET-MAD melted the film and cooled it over about 160 ps, with restraints that kept the faces' chosen bonds, the layers and a small dipole, and kept it from crystallising. It was chosen from several such quenches for a clean gap and a weak field in the channel, in r²SCAN. r²SCAN made and undid 24 defects in it, to let it settle, and relaxed its atoms and its period. A real interface has many local structures, and this is only one model.", "method": "Plane-wave PAW DFT in our DFT code, with waves that fade out about a cutoff of 510 eV and end at 561, the one k-point (¼, ¼, ¼) and 0.01 eV of Gaussian smearing. The meta-GGA r²SCAN and the screened hybrid HSE06 each relaxed all the atoms, at a fixed lattice. The learned potential PET-MAD, which knows no charge, relaxed 11 starts of the bare defect and 50 with the passivant, and proposed their forms. Rough neutral single points, and then the relaxed states' orbitals, suggested which charges could be stable with the Fermi level between about -1.6 and 2.6 eV on HSE06's scale below. No charge past ±4 was tried, nor past ±2 in a cell that differs from the clean one only by an O atom or an added H. r²SCAN relaxed the likeliest forms, and any that were built by rule, with the charge +1, 0 or −1 when bare and 0 with the passivant. In each charge that the passivated one held, it also relaxed any new form among the lowest two that another learned potential found from those forms and 32 or more distortions. For the passivated defect that search had two rounds, whose starts and forms are counted together, repeats included. The second had more and other distortions, and handed up to twice as many forms to r²SCAN. HSE06 relaxed the lowest of them, and further starts. Each charge's lowest state was then solved again with a free spin and a search for lower electronic states. A charge counts only if it stays at the defect, and its periodic images are removed by this study's own solution of Komsa and Pasquarello's model for layered dielectrics. The single points are only of the charges that HSE06 holds. So small a cell can't show a shallow level. A layer's band edges are calculated apart, in the same functional on a k-mesh, and lined up by the potential at its inner atoms. They are the bulk material's, and lack a thin layer's confinement, though a monolayer's are those of the lone sheet. A crystal's have r²SCAN's shift from spin–orbit coupling, which nothing else has, and a glass's lie in the tails of its bands. No energy has vibrations or temperature.", "known_errors": "Against 10 measured activation energies of H₂'s reaction with dangling bonds and of the H's loss, with zero-point terms, HSE06 was 0.35 eV off on average (16% of their size). That missed our marks, but beat predicting no change between like cases. The others' mean misses were: HISS 0.36 eV (17%), r²SCAN 0.39 eV (18%). At the Si and Ge of a channel, its barriers counted from H₂ in the gas were on average 0.33 eV too low (21%), and its energies to free an H atom 0.48 eV too high (18%). Some of the measured barriers count from H₂ dissolved in the oxide, which could move that first error by 0.1 eV (6%) either way. Those are all in Si, SiGe, SiC or SiO₂, and no other material's, passivant's or step's energy was checked. r²SCAN's anharmonic X–H stretches were on average 2.6% from 12 measured ones, some of them on free surfaces. That failed our check, as it did no better between like cases than predicting no change. Against 10 measured levels of dangling bonds at Si and SiC under SiO₂, HSE06 was 0.58 eV off on average (28% of the gap). That failed our check, as it did no better between like cases than predicting no change. On Si its +1/0 levels were on average 0.31 eV too low (28%), and its 0/−1 levels 0.13 eV too high (12%). On SiC those of a C adatom over a second-layer C, which may not be the measured centre, were 2.01 eV too high (62%). Against 46 measured levels of main-group defects in bulk crystals, placed in the middle of such stacks' channels, HSE06 gave a value for 43, and was 0.13 eV off on average (7% of the gap). That missed our marks, but beat predicting no change between like cases. Against 24 measured levels of transition metals placed likewise, HSE06 was 0.18 eV off on average (13% of the gap). That passed our check. Against 9 measured levels in insulators, which are less surely assigned, HSE06 gave a value for 7, and was 0.54 eV off on average (8% of the insulator's calculated gap), mostly too low. That missed our marks, but beat predicting no change between like cases. Against 36 measured valence offsets at insulators, HSE06 was 0.73 eV off on average (36% of their size), mostly too low. That missed our marks, but beat predicting no change between like cases. HSE06's isotropic hyperfine couplings were a median of 22% from 9 measured ones. That missed our marks, but beat predicting no change between like cases. A 4×4 k-mesh moved r²SCAN's formation energies of seven defects by up to 0.03 eV (about 1%) in a stack on Si that is 12 Å wide, and a Si vacancy's by 0.18 eV (about 5%) in one of 11 Å. The search for forms had one round unless the method says two, and it can miss a lower one, above all in a glass. After one round, a harder search put some charge over 0.1 eV lower in r²SCAN in 18 of 70 random defects, by 0.55 eV on average (19% of those formation energies) and up to 1.3. After two, a third round did so in 8 of 50 others, by 0.47 eV on average (23% of those formation energies) and up to 1.0. A state with fewer than two unpaired electrons had our DFT code's light search for lower electronic states, and its standard one lowered none of 180 such states. In 139 defects, VASP's r²SCAN levels on the same structures differed by 0.02 eV on average (0.8% of the first layer's HSE06 gap). In 73 cases drawn at random, a wider search from another seed found a passivated form over 0.1 eV lower in r²SCAN for 21, by up to 3.44 eV (74% of its binding energy). In 69 cases, VASP's r²SCAN binding energy on the same structures differed by 0.03 eV on average (0.5%).", "notes": ["The stack was built round an H atom at this site, so a larger passivant may have less room than one that was there as the insulator grew.", "In each charge the search preferred forms in which the passivant stays as a cap on that atom. One with other bonds can be lower.", "With the passivant: No other charge was run, as no form had an orbital at the defect that could take one in that range. This cell can't show a shallow level.", "With the passivant: The defect may have further levels in its own layer's wider gap, since a charge whose orbital lies in the bands of Si can't be kept on it here.", "With the passivant: In charge 0 it lies 0.7 Å into the amorphous HfSiO₄ from interface 2, the lower (001) face of Si under HfSiO₄."], "conventions": "Edges, levels and orbitals count from each functional's own valence edge of Si, where that layer comes nearest to the bare defect. A built-in field makes that edge vary with depth, which moves any energy that changes the charge. A binding energy is what it takes to remove the passivant, and a reaction energy is negative where passivation gives energy off. An energy at an edge or at mid-gap has the Fermi level there in Si, and each defect in its lowest held charge. Atoms keep their numbers in the clean stack, added ones follow those, and z runs across the layers. Each near atom is at its periodic image nearest the defect, so a bond may cross the cell's edge. An IAO charge is an atom's charge in our DFT code's intrinsic atomic orbitals.", "band_edges_eV": {"HSE06": {"Si": {"valence": 0.0, "conduction": 1.13}, "amorphous HfSiO₄": {"valence": -3.33, "conduction": 2.57}}, "HISS": {"Si": {"valence": 0.0, "conduction": 1.41}, "amorphous HfSiO₄": {"valence": -3.78, "conduction": 2.96}}, "TASK": {"Si": {"valence": 0.0, "conduction": 1.0}, "amorphous HfSiO₄": {"valence": -3.08, "conduction": 2.63}}, "r²SCAN": {"Si": {"valence": 0.0, "conduction": 0.76}, "amorphous HfSiO₄": {"valence": -2.79, "conduction": 1.96}}, "G₀W₀ from HSE06, in the bulk crystal, on HSE06's scale, with no like correction to the defect's levels": {"known_error": "G₀W₀'s edges aren't shown to be better than the hybrids'. It has no vertex terms or vibrations, its gap of Si is 1.41 eV, or 26% over the 1.12 measured at room temperature, and a start from r²SCAN made seven crystals' gaps 6 to 15% narrower.", "Si": {"valence": -0.55, "conduction": 0.86}}}, "binding_energy_eV": {"against a free OH radical": {"with both in charge 0": {"HSE06": 4.71, "HISS": 4.79, "r²SCAN": 4.8}, "at the valence edge": {"HSE06": 4.62, "HISS": 4.59, "r²SCAN": 4.8}, "at mid-gap": {"HSE06": 4.71, "HISS": 4.79, "r²SCAN": 4.8}, "at the conduction edge": {"HSE06": 4.44, "HISS": 4.59, "r²SCAN": 4.64}}}, "reaction_energy_at_mid-gap_eV": {"exchanging atoms with O₂ molecules and H₂ molecules": {"HSE06": -4.32, "HISS": -4.56, "r²SCAN": -4.35}, "from H₂O, giving off 1/2 H₂": {"HSE06": -1.71, "HISS": -1.8, "r²SCAN": -1.87}}, "effect on the gap of Si": {"bare, it has a deep level in the gap; with the passivant, it is neutral across the gap": ["HSE06", "HISS", "r²SCAN"]}, "lowest_held_charges_as_the_Fermi_level_rises_through_that_gap": {"bare": {"HSE06": ["+1", "0", "−1"], "HISS": ["+1", "0", "−1"], "TASK": ["0", "−1"], "r²SCAN": ["0", "−1"]}, "passivated": {"HSE06": ["0"], "HISS": ["0"], "r²SCAN": ["0"]}}, "charge_transition_levels_eV": {"bare": {"+1/0": {"HSE06": 0.09, "HISS": 0.2, "TASK": -0.28, "r²SCAN": -0.18}, "0/−1": {"HSE06": 0.85, "HISS": 1.21, "TASK": 0.57, "r²SCAN": 0.6}}, "passivated": "No deep level was found."}, "agreement_of_the_functionals": {"spread_of_the_binding_energy_at_mid-gap": "0.09 eV, or 2% of HSE06's binding energy", "all_give_the_reaction_with_the_elements_one_sign": true, "all_give_one_effect_on_the_gap": true}, "bare_at_mid-gap_in_HSE06": [{"charge": "0", "net_spin_moment_mu_B": 1, "atoms": [{"atom": "Si8", "bonds_angstrom": {"Si15": 2.327, "Si16": 2.334, "Si5": 2.396}, "bond_angles_degrees": [105.0, 111.9, 112.3], "iao_charge": -0.04, "iao_charge_in_the_clean_stack": 0.07}], "largest_move_of_a_host_atom_angstrom": {"within 5 Å": 0.07, "beyond": 0.01}, "hirshfeld_spins": {"Si8": 0.58}, "hyperfine_couplings_MHz": [{"atom": "Si8", "isotope": "Si-29", "isotropic": -302.1, "principal_values": [-438.1, -234.6, -233.5]}, {"atom": "Si22", "isotope": "Si-29", "isotropic": -40.5, "principal_values": [-47.0, -38.2, -36.5]}, {"atom": "Si23", "isotope": "Si-29", "isotropic": -37.9, "principal_values": [-44.1, -35.5, -34.1]}, {"atom": "Si5", "isotope": "Si-29", "isotropic": -9.9, "principal_values": [-17.4, -7.0, -5.4]}], "localised_orbitals": [{"eV": -0.24, "spin": "up", "filling": 1.0, "share_on_the_near_atoms": 0.69, "largest_shares": {"Si8": 0.35, "Si16": 0.06}}, {"eV": 1.22, "spin": "down", "filling": 0.0, "share_on_the_near_atoms": 0.66, "largest_shares": {"Si8": 0.35}}], "included_correction_for_periodic_images_eV": 0.0}], "passivated_in_HSE06": [{"charge": "0", "net_spin_moment_mu_B": 0, "atoms": [{"atom": "O235", "bonds_angstrom": {"H236": 0.97, "Si8": 1.638}, "bond_angles_degrees": [116.5], "iao_charge": -0.83}, {"atom": "H236", "bonds_angstrom": {"O235": 0.97}, "iao_charge": 0.39}, {"atom": "Si8", "bonds_angstrom": {"O235": 1.638, "Si16": 2.346, "Si15": 2.347, "Si5": 2.414}, "bond_angles_degrees": [103.1, 108.4, 110.2, 110.5, 110.6, 113.8], "iao_charge": 0.57, "iao_charge_in_the_clean_stack": 0.07}], "new_bonds_angstrom": {"Si8–O235": 1.64, "O235–H236": 0.97}, "largest_move_of_a_host_atom_angstrom": {"within 5 Å": 0.08, "beyond": 0.03}, "included_correction_for_periodic_images_eV": 0.0, "near_atoms_angstrom": {"O235": [0.37, -0.2, -0.26], "H236": [-0.23, 0.02, -0.99], "Si8": [-0.14, 0.18, 1.25], "O188": [-1.31, 0.04, -2.49], "Si5": [-1.95, 1.76, 1.07], "O123": [-2.37, 1.69, -0.5], "Si15": [-1.11, -1.62, 2.4], "Si16": [1.63, 1.08, 2.5], "O159": [1.13, -0.86, -3.15], "O234": [1.58, 1.72, -2.63], "Si140": [-0.46, -0.89, -3.49], "Si211": [2.22, 0.35, -3.19], "O125": [-2.31, -3.15, -0.48], "Hf145": [-2.91, 1.24, -2.4], "Si1": [2.79, 2.74, 1.3], "O137": [3.54, -0.04, -2.27], "O200": [-1.09, -2.39, -3.45], "Si13": [-1.09, 3.65, 2.37], "Si22": [0.28, 2.43, 3.88], "Si12": [-3.74, 1.05, 2.46], "Si23": [-2.44, -0.33, 3.88]}}], "hydrogen's_vibrations_in_r²SCAN": {"charge": "0", "stretches_with_only_that_bond's_atoms_moving_per_cm": [{"bond": "O235–H236", "length_angstrom": 0.974, "with_H": {"harmonic": 3533, "anharmonic_fundamental": 3273}, "with_D": {"harmonic": 2572, "anharmonic_fundamental": 2435}}]}, "higher_forms_with_the_passivant": {"charge 0": {"r²SCAN": [{"eV_higher": 0.21, "net_spin_moment_mu_B": 0, "new_bonds_angstrom": {"Si8–O235": 1.65, "O235–H236": 0.96}}]}}, "run_times": ["r²SCAN relaxation in our DFT code, 10 runs (233 to 234 atoms): 97 to 539 s each on 16 vCPUs (AMD EPYC, Intel Xeon).", "search of the defect's forms with the learned potential PET-MAD, 3 runs (233 to 235 atoms): 271 to 502 s each on 16 vCPUs (AMD EPYC, Intel Xeon).", "r²SCAN single point with a search for lower states in our DFT code, 4 runs (233 to 234 atoms): 191 to 546 s each on 16 vCPUs (AMD EPYC, Intel Xeon).", "r²SCAN rough single points on the proposed forms in our DFT code, 3 runs (233 to 235 atoms): 81 to 266 s each on 16 vCPUs (AMD EPYC, AMD EPYC 9755, Intel Xeon).", "HSE06 relaxation in our DFT code (234 atoms): 419 s on 16 vCPUs (AMD EPYC).", "HSE06 single point with a search for lower states in our DFT code, 4 runs (233 to 234 atoms): 46 to 58 s each on one H200.", "HSE06 relaxation in our DFT code, 3 runs (233 atoms): 17 to 27 s each on one H200.", "HISS single point with a search for lower states in our DFT code, 3 runs (233 atoms): 854 to 1,445 s each on 32 vCPUs (AMD EPYC, Intel Xeon).", "HISS single point with a search for lower states in our DFT code, 2 runs (234 to 235 atoms): 67 to 94 s each on one H100.", "TASK single point with a search for lower states in our DFT code, 4 runs (233 to 234 atoms): 209 to 420 s each on 16 vCPUs (AMD EPYC, Intel Xeon).", "r²SCAN relaxation in our DFT code, 4 runs (235 atoms): 12 to 14 s each on one H100.", "relaxations with a learned potential, and not DFT, 2 runs (235 atoms): 4 to 11 s each on one shared H100.", "r²SCAN single point with a search for lower states in our DFT code (235 atoms): 15 s on one H100.", "HSE06 relaxation in our DFT code (235 atoms): 17 s on one H100.", "HSE06 single point with a search for lower states in our DFT code (235 atoms): 48 s on one H100.", "r²SCAN displacements of hydrogen in our DFT code (235 atoms): 559 s on 16 vCPUs (Intel Xeon 6975P-C)."]}